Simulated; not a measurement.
{"formula": "Ba7Sn(BO3)6", "space_group": "R-3", "property": "surface energy and band edges", "of": {"face": "(0 2 -2 1)", "terminations": ["Sn, with O at 0.10 Å beneath it as cut", "O, with Ba at 0.19 Å beneath it as cut"]}, "method": {"name": "r²SCAN on a slab", "program": "dft"}, "notes": ["The cut breaks 14.4 Ba–O (2.66 to 2.89 Å) and 3.1 Sn–O (2.07 Å) bonds per nm², for the two new faces together.", "The slab's two sides differ, so its energy and stress are their means, and any pair of numbers is in the order of the terminations.", "The slab is bare and stoichiometric. A learned potential (PET-OMat) chose its cut.", "The values leave out spin–orbit coupling.", "The remaining notes are on the crystal's structure and ground state.", "The gap in r²SCAN is typically 20 to 30% too narrow, by our tests."], "caution": "Some of these results are doubtful; see the notes after them.", "structure": {"cell": {"a": 13.11, "c": 9.603}, "sites": [["Ba", "3a", 0, 0, 0], ["Ba", "18f", 0.0357, 0.4665, 0.3037], ["Sn", "3b", 0, 0, 0.5], ["B", "18f", 0.0571, 0.1913, 0.2518], ["O", "18f", 0.0067, 0.2537, 0.2021], ["O", "18f", 0.0315, 0.1494, 0.3907], ["O", "18f", 0.0383, 0.866, 0.1755]], "relaxed_in": "r²SCAN", "starting_structure": "a measured one from the Crystallography Open Database", "slab": {"atoms": 160, "thickness_A": 24.4, "surface_cell": {"a": 9.91, "b": 9.91, "gamma": 97.2}}}, "values": {"mean_surface_energy_J_per_m2": null, "ionisation_energy_eV": null, "electron_affinity_eV": null}, "ground_state": {"method": "r²SCAN", "program": "dft", "energy_above_hull_meV_per_atom": 0, "magnetic_order": "none"}, "notes_on_the_results": {"notes": ["As cut, the slab has an electric field inside, from a polar cut or from charge that passes between its sides, and it wasn't relaxed. Another termination of this face needn't have one. Such a field tilts a slab's levels, and makes its energy depend on its thickness. So its figures are unreliable, and none is given as a value."], "on_the_method": {"known_error": "None applies, since it gives no value."}}, "run_times": {"this_property": ["The learned potential PET-OMat, first guess at the structure, which DFT may not use (32 atoms): 15 s on 4 vCPUs (AMD EPYC).", "The learned potential PET-OMat, screening and relaxations of candidate slabs, 4 runs: from 2.7 min (at most 128 atoms, 1 face) to 28 min (at most 128 atoms, 13 faces) on 16 vCPUs (AMD EPYC), summing to 46 min.", "r²SCAN single point, 12 runs: from 16 s (64 atoms, 4 k-points, cell with vacuum) to 18 min (160 atoms, 36 k-points, cell with vacuum) on 16 vCPUs (Intel Xeon), summing to 56 min.", "r²SCAN single point, 3 runs (32 atoms): from 39 s to 55 s (both of those: 36 k-points) on 4 vCPUs (Intel Xeon), summing to 2.5 min.", "r²SCAN single point (64 atoms, 9 k-points, cell with vacuum): 3 s on one H100 GPU.", "r²SCAN relaxation in a fixed cell, 5 runs (cell with vacuum): from 32 s (64 atoms, 4 k-points, 8 steps) to 4.1 min (96 atoms, 16 k-points, 7 steps) on 16 vCPUs, summing to 10 min.", "r²SCAN relaxation in a fixed cell (64 atoms, 4 k-points, cell with vacuum, 8 steps): 83 s on 4 vCPUs (Intel Xeon 6975P-C).", "r²SCAN single point with band energies, 2 runs (96 atoms, 9 k-points, cell with vacuum): 86 s (bands at 17 k-points) and 4.0 min (bands at 20 k-points) on 16 vCPUs (Intel Xeon).", "r²SCAN single point with band energies (32 atoms, 3×3×3 k-mesh, bands at 1 k-point): 20 s on 4 vCPUs (Intel Xeon).", "HSE06 single point with band energies (32 atoms, 3×3×3 k-mesh, bands at 1 k-point): 44 s on 16 vCPUs (AMD EPYC).", "HSE06 single point, 2 runs (64 atoms, 4 k-points, cell with vacuum): 1.9 to 2.1 min each on 16 vCPUs (Intel Xeon).", "Together these used 33 vCPU-hours and 3 s of an H100.", "These runs were for 4 cuts of its faces together."]}}